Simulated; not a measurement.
{"formula": "V5FeIr4", "space_group": "P4/mmm", "property": "Mössbauer parameters", "of": {"nucleus": "193Ir"}, "method": {"name": "r²SCAN", "program": "dft", "known_error": "These runs use the DFT code's usual PAW data, as the ground state did."}, "notes": ["The hyperfine field rests on the calculated magnetic order, leaves out its orbital and dipolar parts, which can be as large, and isn't given as a value. It has hardly been tested at this nucleus, and may be several times off.", "Spin–orbit coupling is left out, which can move the gradients at and beside Ir. In our tests it moved some heavy elements' by next to nothing, and Bi's in Bi₂Se₃ by over half.", "The gradients are those of the magnetic state, whose order, uneven filling of the orbitals or slight distortion can give a site a gradient or an asymmetry that the structure's symmetry forbids.", "The remaining notes are on the crystal's structure and ground state.", "r²SCAN puts the magnetic metals Cr, Fe and Co too low in energy beside many of their compounds, so one that has been made can seem unstable, most of all where that element is among its competing phases.", "r²SCAN can give a metal moments that are too large, or that the real one lacks, and can choose the wrong order."], "caution": "The crystal's structure or ground state is in some doubt; see the notes after the results.", "structure": {"cell": {"a": 2.771, "c": 17.418}, "sites": [["V", "1a", 0, 0, 0], ["V", "2g", 0, 0, 0.2069], ["V", "2g", 0, 0, 0.4118], ["Fe", "1d", 0.5, 0.5, 0.5], ["Ir", "2h", 0.5, 0.5, 0.1021], ["Ir", "2h", 0.5, 0.5, 0.3123]], "relaxed_in": "r²SCAN", "starting_structure": "a calculated one from the Alexandria database"}, "values": {"sites": {"Ir1": {"isomer_shift_mm_per_s": 1.27, "quadrupole_splitting_mm_per_s": 1.28, "Vzz_1e21_V_per_m2": 8.32, "asymmetry": 0, "Vzz_axis": "along c", "contact_hyperfine_field_T": null}, "Ir2": {"isomer_shift_mm_per_s": 1.34, "quadrupole_splitting_mm_per_s": 1.28, "Vzz_1e21_V_per_m2": 8.32, "asymmetry": 0, "Vzz_axis": "along c", "contact_hyperfine_field_T": null}}, "mean_isomer_shift_mm_per_s": 1.3}, "ground_state": {"method": "r²SCAN", "program": "dft", "energy_above_hull_meV_per_atom": 107, "magnetic_order": "ferrimagnetic", "kind_of_order_is_decided_in_this_method": false}, "notes_on_the_results": {"notes": ["The parameters are for atoms at rest. Velocities are for the γ ray of 73 keV. The splitting has the sign of eQVzz, for the ground level's tabulated quadrupole moment Q of +751 mb (Stone, IAEA, INDC(NDS)-0833, 2021). A site's number counts its element's sites in the structure's order.", "At Ir1 the calculation gives a contact hyperfine field of size 24.9 T.", "At Ir2 the calculation gives a contact hyperfine field of size 17.5 T.", "By Löwdin's projections in the DFT code, Ir1's d orbitals hold 7.95 electrons, and dxy + dx²−y² − (dxz + dyz)/2 − dz² is −0.05, with z along the axis of Vzz; Ir2's d orbitals hold 7.94 electrons, and dxy + dx²−y² − (dxz + dyz)/2 − dz² is −0.01, with z along the axis of Vzz. These counts move charge from anions to cations, so they compare only between sites with like neighbours, and to about 0.03 electron. A positive imbalance makes Vzz more positive, but uneven p orbitals, which aren't counted, often outweigh it.", "The isomer shift is against Ir metal, from the density at the nucleus by a straight line that is fitted to the measured shifts of 7 sites. So few sites make the known error itself unsure, and five of them are complex ions, which we calculated in salts of our own choice.", "The remaining notes are on the crystal's structure and ground state.", "The magnetic order is undecided, since the lowest states are too close to rank with confidence."]}, "run_times": {"this_property": ["r²SCAN single point with electric field gradients (10 atoms, 2,904 k-points, spin-polarised): 2.6 min on 16 vCPUs (Intel Xeon).", "r²SCAN single point with electric field gradients on a coarser k-mesh as a check (10 atoms, 1,536 k-points, spin-polarised): 6.3 min on 4 vCPUs (Intel Xeon).", "r²SCAN single point (10 atoms, 676 k-points, spin-polarised): 1.7 min on 4 vCPUs (AMD EPYC).", "Together these used 73 vCPU-minutes."]}}